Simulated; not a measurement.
{"formula": "La3NbO4Se2F2", "space_group": "Pnma", "property": "effective masses", "method": {"name": "r²SCAN without spin–orbit coupling or phonons, as the bare bands' conductivity masses, averaged over each edge's carriers at 300 K", "program": "The DFT code and BoltzTraP2 26.3.1", "known_error": "In our tests against HSE06 with spin–orbit coupling, r²SCAN's mean masses were 8% off for the electrons of 12 semiconductors and 13% off for the holes of nine, which were mostly too light."}, "notes": ["A carrier's mass is the harmonic mean over directions.", "The distance to the next band is the least at one k-point, among the states within 0.1 eV of the edge.", "Values are capped at 50 mₑ. A heavier mass is only rough, and the interpolation's noise can make it far too light.", "The remaining notes are on the crystal's structure and ground state.", "The gap in r²SCAN is typically 20 to 30% too narrow, by our tests."], "values": {"electron_mass_mₑ": 2.3, "electron_masses_by_direction_mₑ": {"along b": 0.81, "along a": 15, "along c": "over 50"}, "electron_density_of_states_mass_mₑ": 5.0, "effective_density_of_conduction_states_at_300_K_per_cm3": 2.8e+20, "conduction_bottom_at": "Γ", "distance_to_the_next_conduction_band_eV": 0.0, "hole_mass_mₑ": 1.3, "hole_masses_by_direction_mₑ": {"along b": 0.44, "along a": 24, "along c": 31}, "hole_density_of_states_mass_mₑ": 2.8, "effective_density_of_valence_states_at_300_K_per_cm3": 1.2e+20, "valence_top_at": "Γ", "distance_to_the_next_valence_band_eV": 0.0}, "structure": {"cell": {"a": 11.357, "b": 4.006, "c": 18.173}, "sites": [["La", "4c", 0.004, 0.25, 0.1067], ["La", "4c", 0.0656, 0.25, 0.6987], ["La", "4c", 0.2938, 0.25, 0.9679], ["Nb", "4c", 0.1938, 0.25, 0.3046], ["O", "4c", 0.0547, 0.25, 0.2458], ["O", "4c", 0.282, 0.25, 0.3999], ["O", "4c", 0.3153, 0.25, 0.2398], ["O", "4c", 0.3277, 0.25, 0.8203], ["Se", "4c", 0.007, 0.25, 0.42], ["Se", "4c", 0.2851, 0.25, 0.5915], ["F", "4c", 0.0618, 0.25, 0.8314], ["F", "4c", 0.0692, 0.25, 0.9732]], "relaxed_in": "r²SCAN", "starting_structure": "a calculated one from the Materials Project"}, "ground_state": {"method": "r²SCAN", "program": "dft", "energy_above_hull_meV_per_atom": 0, "magnetic_order": "none"}, "notes_on_the_results": {"notes": ["Electrons, whose edge lies at Γ: 0.81 mₑ along b, 14.7 along a and 760 along c, with a harmonic mean of 2.29. Their density-of-states mass, with all bands and valleys, is 5.04 mₑ. At the edge's own wavevector, the next band lies 0.01 eV higher. Among the states within 0.1 eV of the edge, that vertical distance falls to zero."]}, "run_times": {"this_property": ["r²SCAN single point with band energies, 5 runs (48 atoms, 12 k-points): from 30 s (bands at 22 k-points) to 4.6 min (bands at 320 k-points) on 16 vCPUs (AMD EPYC), summing to 12 min.", "BoltzTraP2, band interpolation and Boltzmann transport (48 atoms, 16 bands, 178 irreducible k-points): 3 s on 4 vCPUs (Intel Xeon).", "Together these used 3.2 vCPU-hours."]}}